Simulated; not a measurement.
{"material": "amorphous Al₂O₃", "defect": "Ta in place of Al", "method": "These results are calculated by density functional theory, in the hybrid HSE06 unless a key names another functional. The film is modelled by 6 periodic cells, with no surface, which were chosen from 8 for a low energy and a wide gap. First the learned potential PET-MAD-S 1.6 quenched them from the melt at about 60 K/ps, with springs to keep hot anions from pairing. r²SCAN then aged each by keeping whichever of over 100 local disturbances lowered it, and r²SCAN+rVV10 relaxed it to zero stress. Plain r²SCAN then relaxed its atoms once more. Each site is a random Al atom of a cell. The film only relaxes about the defect, and isn't melted or annealed with it, so an impurity that was there during growth may be bonded otherwise. Our plane-wave PAW DFT code relaxed each charge at fixed volume and spin, first in r²SCAN (500 eV) from distorted starts and from the neighbouring charges' structures, and then in HSE06 (450 eV) from the best of those, at the k-point (¼, ¼, ¼), with Γ too for the band edges. Spin–orbit coupling and zero-point motion are left out. Charged cells have Kumagai and Oba's correction, and vertical levels that of Gake et al., both in our own code, with the film's dielectric constants from perturbation theory in r²SCAN, at Γ in one to three of its cells.", "known_error": "In our tests, mostly on vacancies, H and main-group guests in oxides and nitrides, a site's thermodynamic level in HSE06 moved by 0.05 eV in VASP at the same structures (root mean square), by 0.2 in a cell four times as large, and by 0.2 with 60% more starts, which moved a mean of six sites by 0.1. Most hardly moved, and a few by 1 eV or more. Those starts moved HSE06's vertical levels by 0.4 eV, and formation energies in both HSE06 and r²SCAN by 0.2, apart from two sites in Si₃N₄. Where we compared them, HSE06's gaps of such cells lay from about 1.5 eV under measured ones (SiO₂ and AlN) to about 1 over (Nb₂O₅), so whether a level near an edge is in a real film's gap isn't settled.", "check_against_measurements": "In HSE06, eleven vertical levels in amorphous oxides were 0.9 eV from measured absorption, photoemission and detrapping energies (root mean square), which misses our bar of 0.6, though an absorption also has the attraction that these leave out. The error in a change was 1.2 eV, against 2.1 for predicting none. HSE06's thermodynamic levels in two silicate glasses failed against redox potentials in melts: under 80% of pairs were in order, and changes were worse than predicting none. A melt compensates each charge and these cells don't, and the errors follow the defect's charge, by about 1 eV for each unit.", "definitions": "A level is the Fermi level at which two relaxed charges are equal in energy, whatever barrier lies between them. A vertical level keeps the atoms of its first charge, and has no attraction between electron and hole. Each method's edges are its own highest filled and lowest empty levels of the same cell with nothing added. They can be tail states, and they and the film's own traps can lie on the miscoordinated atoms that a fast quench leaves. U is the level at which a charge gains an electron less that at which it loses one. It is given only at sites where every carrier is on or beside the defect, and the spin on the Ta changes in both steps with no bond between anions made or broken, so its mean needn't be the difference of the mean levels. A carrier counts as spread if under about half of it lies in a sphere of 15 atoms' volume. So small a cell can't hold a shallow, hydrogen-like state. A state with no unpaired electron is spin-restricted. Each method has its own state of each charge, which is the lowest that it found, except that one with a spread carrier has to be 0.7 eV lower to count, and one with a carrier trapped elsewhere 0.5 eV. Charges that weren't tried can be lower, as the film itself can trap further carriers. A bond is any contact within 0.45 Å of the covalent radii's sum that no third atom bridges at over 80°. Formation energies have the Fermi level at the method's own valence edge, and exchange atoms with bcc Ta and fcc Al. They leave out what the glass itself gained, where undoing the defect shows a gain. If the Ta held all the change, its formal valence would be the charge plus 3. An atom's spin or share is that in its Voronoi cell.", "charges_tried": ["+2", "+1", "0", "−1"], "site": "4 of 6", "place_angstrom": [0.93, 5.05, 7.98], "bonds_of_the_Al_that_was_there_in_r2scan": "O at 1.75, O at 1.75, O at 1.76, O at 1.78 Å", "the_host_cells_atoms_by_number_of_bonds_in_r2scan": {"Al": {"4": 21, "5": 19, "6": 4}, "O": {"2": 3, "3": 55, "4": 8}}, "structure_before_relaxing_made_from_the_r2scan_host": {"lattice_angstrom": [[10.424, -0.027, -0.093], [-0.027, 10.313, 0.183], [-0.093, 0.183, 10.787]], "positions_angstrom": {"Al1": [9.85, 7.89, 7.23], "Al2": [8.38, 10.27, 3.46], "Al3": [8.18, 6.14, 5.24], "Al4": [5.69, 5.9, 3.45], "Al5": [1.79, 2.8, 6.66], "Al6": [2.08, 7.62, 9.2], "Al7": [0.08, 8.21, 1.06], "Al8": [9.79, 3.28, 1.02], "Al9": [8.71, 2.98, 4.95], "Al10": [10.12, 2.55, 9.22], "Al11": [8.47, 6.77, 2.45], "Al12": [10.08, 0.54, 0.66], "Al13": [3.24, 4.98, 10.33], "Al14": [7.33, 9.26, 1.21], "Al15": [2.07, 2.69, 1.3], "Al16": [3.7, 8.1, 3.71], "Al17": [0.57, 10.31, 8.27], "Al18": [4.55, 8.71, 7.82], "Al19": [1.11, 3.77, 4.0], "Al20": [7.0, 4.53, 1.14], "Al21": [7.27, 2.22, 7.83], "Al22": [0.56, 6.94, 4.16], "Al23": [3.09, 0.66, 7.78], "Al24": [1.94, 8.87, 6.0], "Al25": [5.42, 0.74, 9.89], "Al26": [2.8, 9.81, 0.2], "Al27": [8.32, 0.25, 6.35], "Al28": [4.83, 7.76, 10.85], "Al29": [5.78, 5.76, 9.36], "Al30": [1.36, 9.85, 2.83], "Al31": [8.49, 5.01, 8.98], "Al32": [4.83, 2.98, 2.82], "Al33": [5.96, 4.3, 5.68], "Al34": [7.58, 2.14, 2.01], "Al35": [8.29, 9.9, 9.42], "Al36": [4.92, 10.07, 2.38], "Al37": [0.58, 5.84, 0.12], "Al38": [6.44, 8.54, 5.09], "Al39": [7.16, 7.53, 7.83], "Al40": [3.32, 6.19, 6.44], "Al41": [2.79, 5.4, 2.52], "Al42": [4.75, 3.17, 8.2], "Al43": [2.83, 1.24, 3.98], "O44": [5.56, 4.17, 3.92], "O45": [1.97, 10.01, 4.57], "O46": [4.52, 1.31, 3.33], "O47": [7.72, 4.46, 5.35], "O48": [6.88, 5.97, 2.14], "O49": [10.33, 3.52, 5.09], "O50": [4.58, 10.24, 8.76], "O51": [5.96, 8.41, 6.79], "O52": [3.22, 9.2, 2.4], "O53": [8.24, 1.85, 3.64], "O54": [3.39, 2.39, 7.51], "O55": [9.81, 0.73, 9.14], "O56": [4.82, 5.53, 5.99], "O57": [9.09, 9.28, 0.43], "O58": [5.7, 8.5, 1.32], "O59": [8.51, 8.28, 8.72], "O60": [3.24, 8.37, 10.4], "O61": [0.69, 3.5, 2.28], "O62": [7.19, 5.14, 10.3], "O63": [3.4, 7.29, 7.88], "O64": [0.7, 7.7, 10.39], "O65": [2.95, 3.34, 10.73], "O66": [8.33, 1.98, 6.3], "O67": [3.35, 9.64, 6.79], "O68": [8.52, 3.22, 8.68], "O69": [0.81, 8.07, 2.81], "O70": [9.85, 5.92, 7.98], "O71": [3.28, 3.71, 2.51], "O72": [7.43, 0.41, 7.87], "O73": [9.67, 6.57, 1.18], "O74": [8.33, 7.39, 6.39], "O75": [7.07, 5.76, 8.03], "O76": [0.75, 3.31, 8.11], "O77": [4.43, 4.73, 8.86], "O78": [4.77, 5.8, 0.14], "O79": [2.07, 4.93, 6.65], "O80": [6.86, 10.19, 10.44], "O81": [9.73, 9.74, 6.96], "O82": [2.08, 0.24, 9.22], "O83": [9.32, 6.28, 3.92], "O84": [8.41, 3.87, 1.92], "O85": [2.13, 5.55, 0.95], "O86": [8.74, 1.76, 0.73], "O87": [8.11, 8.49, 2.66], "O88": [1.13, 9.77, 0.95], "O89": [5.97, 3.09, 6.9], "O90": [7.7, 9.79, 5.05], "O91": [1.84, 5.76, 9.33], "O92": [1.09, 8.53, 7.98], "O93": [2.3, 2.68, 4.87], "O94": [6.9, 0.36, 2.12], "O95": [0.58, 2.12, 0.19], "O96": [2.08, 1.26, 2.37], "O97": [9.89, 4.59, 10.34], "O98": [0.5, 7.74, 5.73], "O99": [5.18, 9.02, 3.98], "O100": [2.96, 7.53, 5.2], "O101": [1.43, 1.04, 6.93], "O102": [5.89, 2.27, 9.2], "O103": [5.72, 7.63, 9.23], "O104": [1.58, 5.5, 3.81], "O105": [10.02, 0.15, 2.51], "O106": [4.37, 0.39, 0.47], "O107": [6.69, 6.85, 4.54], "O108": [6.06, 3.04, 1.57], "O109": [4.11, 6.49, 2.99], "Ta110": [0.93, 5.05, 7.98]}}, "gap_in_hse06_ev": 5.44, "gap_in_r2scan_ev": 4.34, "levels": [{"charges": "+2/+1", "above_valence_edge_in_hse06_ev": 3.32, "below_conduction_edge_in_hse06_ev": 2.12, "above_valence_edge_in_r2scan_ev": 2.48}, {"charges": "+1/0", "above_valence_edge_in_hse06_ev": 4.09, "below_conduction_edge_in_hse06_ev": 1.34, "above_valence_edge_in_r2scan_ev": 3.22}, {"charges": "0/−1", "above_valence_edge_in_hse06_ev": 3.8, "below_conduction_edge_in_hse06_ev": 1.63, "above_valence_edge_in_r2scan_ev": 2.98, "notes_on_hse06": ["Here a carrier lies mainly on the film's atoms beyond the defect's first neighbours at charge −1, in a trap that the film has anyway or that the defect made."]}, {"charges": "+1/−1", "above_valence_edge_in_hse06_ev": 3.95, "below_conduction_edge_in_hse06_ev": 1.49, "above_valence_edge_in_r2scan_ev": 3.1, "notes_on_hse06": ["Here a carrier lies mainly on the film's atoms beyond the defect's first neighbours at charge −1, in a trap that the film has anyway or that the defect made."]}], "vertical_levels": [{"from_charge": "+2", "to_charge": "+1", "above_valence_edge_in_hse06_ev": 4.84, "below_conduction_edge_in_hse06_ev": 0.6}, {"from_charge": "+1", "to_charge": "+2", "above_valence_edge_in_hse06_ev": 1.66, "below_conduction_edge_in_hse06_ev": 3.78}, {"from_charge": "+1", "to_charge": "0", "above_valence_edge_in_hse06_ev": 5.56, "below_conduction_edge_in_hse06_ev": -0.13, "notes_on_hse06": ["Here it lies within the conduction band."]}, {"from_charge": "0", "to_charge": "+1", "above_valence_edge_in_hse06_ev": 2.31, "below_conduction_edge_in_hse06_ev": 3.13}, {"from_charge": "0", "to_charge": "−1", "above_valence_edge_in_hse06_ev": 5.86, "below_conduction_edge_in_hse06_ev": -0.43, "notes_on_hse06": ["Here it lies within the conduction band."]}], "u_by_charge_in_hse06_ev": {"+1": 0.77}, "states_in_hse06": [{"charge": "+2", "unpaired_electrons": 0, "lowest_of_the_charges_tried_at_fermi_levels": "below 3.32 eV", "formation_energy_in_r2scan_ev": -1.01, "correction_included_in_hse06_ev": 1.38, "bonds_of_the_added_Ta": "O at 1.81, O at 1.82, O at 1.86, O at 1.90, O at 2.74 Å", "unpaired_electrons_tried_in_either_method": [0], "starts": {"HSE06": 1, "r²SCAN": 7}, "largest_force_ev_per_angstrom": 0.012, "relaxed_positions_of_atoms_that_moved_over_0.15_angstrom": {"Al1": [9.81, 8.11, 7.09], "Al5": [1.59, 2.39, 6.42], "Al10": [9.99, 2.4, 9.27], "Al24": [1.97, 9.07, 5.93], "Al31": [8.37, 4.92, 9.03], "Al37": [0.52, 5.83, 0.33], "Al40": [3.35, 6.4, 6.4], "Al42": [4.61, 3.16, 8.14], "Al43": [2.9, 1.26, 3.82], "O49": [10.45, 3.29, 5.22], "O54": [3.22, 2.35, 7.44], "O70": [9.72, 5.69, 7.93], "O76": [0.69, 3.02, 8.04], "O79": [1.92, 5.28, 6.6], "O92": [0.96, 8.47, 8.08], "O98": [0.49, 7.96, 5.68], "O101": [1.45, 0.69, 6.8], "Ta110": [0.92, 4.9, 8.06]}}, {"charge": "+1", "unpaired_electrons": 1, "carriers": "on or beside the defect", "lowest_of_the_charges_tried_at_fermi_levels": "above 3.32 eV and below 3.95 eV", "formation_energy_in_r2scan_ev": 1.48, "correction_included_in_hse06_ev": 0.48, "bonds_of_the_added_Ta": "O at 1.88, O at 1.88, O at 1.93, O at 1.96 Å", "atoms_with_most_spin": [{"atom": "Ta110", "spin": 0.68}], "unpaired_electrons_tried_in_either_method": [1], "starts": {"HSE06": 1, "r²SCAN": 10}, "largest_force_ev_per_angstrom": 0.022, "relaxed_positions_of_atoms_that_moved_over_0.15_angstrom": {"Al1": [9.84, 8.08, 7.13], "Al4": [5.64, 5.91, 3.62], "Al5": [1.76, 2.41, 6.53], "Al23": [3.16, 0.52, 7.81], "Al24": [2.01, 9.03, 5.94], "Al31": [8.39, 4.93, 9.1], "Al37": [0.47, 5.84, 0.28], "Al40": [3.44, 6.33, 6.35], "Al43": [2.87, 1.26, 3.83], "O56": [4.91, 5.69, 5.71], "O70": [9.69, 5.77, 8.11], "O76": [0.64, 3.01, 7.89], "O79": [2.29, 4.99, 6.59], "O98": [0.52, 7.92, 5.7], "O101": [1.52, 0.69, 6.81]}}, {"charge": "0", "unpaired_electrons": 2, "carriers": "on or beside the defect", "formation_energy_in_r2scan_ev": 4.69, "bonds_of_the_added_Ta": "O at 1.87, O at 2.04, O at 2.04, O at 2.07 Å", "atoms_with_most_spin": [{"atom": "Ta110", "spin": 1.3}, {"atom": "O76", "spin": 0.1, "from_the_added_atom_angstrom": 2.0, "bonds": "Al at 1.78, Al at 1.85, Ta at 2.04 Å"}], "other_minima": [{"uncorrected_energy_over_this_in_hse06_ev": -0.19, "unpaired_electrons": 0, "carriers": "some trapped elsewhere in the film"}, {"uncorrected_energy_over_this_in_hse06_ev": 0.01, "unpaired_electrons": 0}], "unpaired_electrons_tried_in_either_method": [0, 2], "starts": {"HSE06": 3, "r²SCAN": 12}, "largest_force_ev_per_angstrom": 0.029, "relaxed_positions_of_atoms_that_moved_over_0.15_angstrom": {"Al1": [9.84, 8.18, 7.07], "Al4": [5.63, 5.94, 3.58], "Al5": [2.0, 2.68, 6.66], "Al23": [3.2, 0.53, 7.78], "Al31": [8.36, 4.94, 9.15], "O45": [2.11, 9.96, 4.49], "O49": [10.28, 3.73, 5.19], "O54": [3.52, 2.25, 7.51], "O56": [4.86, 5.68, 5.81], "O59": [8.54, 8.41, 8.63], "O62": [7.07, 5.1, 10.4], "O67": [3.47, 9.53, 6.8], "O70": [9.61, 5.92, 8.28], "O76": [0.83, 3.1, 8.04], "O79": [2.35, 4.61, 6.57], "O81": [9.74, 9.96, 6.92], "O98": [0.42, 8.04, 5.59], "O101": [1.61, 0.89, 6.82], "Ta110": [0.67, 5.09, 7.63]}}, {"charge": "−1", "unpaired_electrons": 1, "carriers": "some trapped elsewhere in the film", "lowest_of_the_charges_tried_at_fermi_levels": "above 3.95 eV", "formation_energy_in_r2scan_ev": 7.67, "correction_included_in_hse06_ev": 0.04, "bonds_of_the_added_Ta": "O at 1.82, O at 1.94, O at 1.99, O at 2.06, O at 2.10 Å", "shortest_new_or_shortened_unbridged_contacts_between_the_films_cations": ["Al9–Al19 at 2.59 Å"], "atoms_with_most_spin": [{"atom": "Ta110", "spin": 0.64}], "trapped_pairs": [{"what": "a pair of electrons", "mainly_on": [{"atom": "Al19", "share": 0.32, "from_the_added_atom_angstrom": 3.9, "bonds": "O at 1.79, O at 1.86, O at 1.88, Al at 2.58 Å"}, {"atom": "Al9", "share": 0.31, "from_the_added_atom_angstrom": 4.2, "bonds": "O at 1.76, O at 1.83, O at 1.83, Al at 2.58 Å"}]}], "other_minima": [{"uncorrected_energy_over_this_in_hse06_ev": 0.7, "unpaired_electrons": 1, "carriers": "on or beside the defect"}, {"uncorrected_energy_over_this_in_hse06_ev": 0.81, "unpaired_electrons": 1, "carriers": "on or beside the defect"}, {"uncorrected_energy_over_this_in_hse06_ev": 0.89, "unpaired_electrons": 3}], "unpaired_electrons_tried_in_either_method": [1, 3], "starts": {"HSE06": 5, "r²SCAN": 13}, "largest_force_ev_per_angstrom": 0.012, "relaxed_positions_of_atoms_that_moved_over_0.15_angstrom": {"Al1": [9.82, 8.25, 7.03], "Al3": [8.44, 6.04, 5.31], "Al5": [2.03, 2.8, 6.71], "Al9": [8.82, 3.02, 4.78], "Al19": [0.75, 3.74, 4.07], "Al27": [8.3, 0.39, 6.27], "Al31": [8.37, 4.96, 9.22], "Al37": [0.44, 5.84, -0.08], "Al41": [2.65, 5.34, 2.53], "O49": [9.95, 5.39, 6.14], "O54": [3.56, 2.31, 7.5], "O59": [8.54, 8.49, 8.59], "O62": [7.05, 5.07, 10.41], "O66": [8.38, 2.12, 6.23], "O70": [9.73, 6.06, 8.78], "O73": [9.55, 6.6, 1.06], "O79": [2.28, 4.7, 6.67], "O81": [9.78, 10.01, 6.84], "O93": [2.1, 2.69, 4.86], "O97": [9.85, 4.39, 10.46], "O98": [0.45, 7.99, 5.6], "O101": [1.6, 1.03, 6.89], "Ta110": [0.56, 5.18, 7.71]}}]}